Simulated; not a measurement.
{"formula": "BiRuO4", "space_group": "C2/c", "property": "relaxed structure and formation energy", "method": {"name": "r²SCAN", "program": "dft", "known_error": "On oxides and halides in our tests, it missed measured formation enthalpies by 0.07 eV per atom and volumes by 1% on average. Its competing phases and elements may have used any of our builds. Put on one zero, their energies agreed within 0.13 meV per atom in nine of ten, but about one magnetic run in fifty ended in another state."}, "notes": ["The values with spin–orbit coupling rest on a further run, with no atom moved and the spins started along c. All the others leave it out. In our tests on four compounds of Pb, formation energies lay 0.12 eV per atom below measured enthalpies on average without the coupling, and 0.03 below with it.", "The hull is built from a list of measured and predicted phases of these elements, in the same method. Most of those were relaxed by a learned potential and then loosely by DFT, which in a few left the potential's cell as it was.", "In our tests the cohesive energies of 22 transition metals missed by 0.4 eV per atom on average, and a compound carries its elements' errors in proportion.", "Without spin–orbit coupling, which lowers free atoms of Tl, Pb, Bi and Po, the cohesive energy is too high.", "A label such as O1 counts that element's sites, in the structure's order.", "The formation energy is relative to rhombohedral Bi, hcp Ru and O₂ molecules.", "The magnetic orders were compared without spin–orbit coupling, which is strong on Ru, and can change which is lowest.", "r²SCAN can choose the wrong magnetic order, or give one to a crystal that really has none."], "caution": "Some of these results are doubtful; see the notes after them.", "values": {"formation_energy_eV_per_atom": -1.2, "energy_above_hull_meV_per_atom": 0, "cohesive_energy_eV_per_atom": 4.52, "band_gap_eV": 0.31, "gap_is_direct": false, "least_direct_gap_eV": 0.57, "density_g_per_cm3": 8.35, "volume_Å3_per_atom": 12.4, "magnetic_order": "antiferromagnetic", "kind_of_order_is_decided_in_this_method": true, "net_moment_μB_per_formula_unit": 0.0, "formation_energy_with_spin_orbit_eV_per_atom": -1.125, "band_gap_with_spin_orbit_eV": 0.24, "dimensions_of_bonding": 3, "is_polar": false, "nearest_neighbours_Å": {"Ru–O": 1.93, "Bi–O": 2.15}, "neighbours": {"Bi": "8 O (4 at 2.15 to 2.28 and 4 at 2.80 to 2.96 Å) [2 more O at 3.48 Å]", "Ru": "6 O (2 at 1.93 and 4 at 1.95 Å) [RuO₆ octahedron, angles 84 to 96°]", "O1": "1 Ru at 1.93 Å and 2 Bi at 2.15 and 2.28 Å", "O2": "2 Ru at 1.95 Å (136° apart) and 2 Bi at 2.80 and 2.96 Å"}, "shortest_distances_of_other_pairs_Å": {"Bi–Ru": 3.56, "Bi–Bi": 3.59, "Ru–Ru": 3.62}, "lowest_mixture_of_other_formulas": [{"formula": "Bi2RuO6", "space_group": "C2/m", "share_of_atoms": 0.75, "formation_energy_eV_per_atom": -1.168, "structure_is_by_analogy": true}, {"formula": "RuO2", "space_group": "P4_2/mnm", "share_of_atoms": 0.25, "formation_energy_eV_per_atom": -1.193, "structure_is_from": "the Materials Project"}], "energy_above_that_mixture_meV_per_atom": -25}, "structure": {"cell": {"a": 11.837, "b": 4.838, "c": 5.386, "beta": 105.18}, "sites": [["Bi", "4e", 0, 0.2546, 0.25], ["Ru", "4c", 0.25, 0.25, 0], ["O", "8f", 0.0964, 0.4055, 0.9605], ["O", "8f", 0.1914, 0.0446, 0.6802]], "relaxed_in": "r²SCAN", "before_relaxation": {"source": "a calculated one from the Open Quantum Materials Database", "space_group": "C2/c", "cell": {"a": 11.836, "b": 4.856, "c": 5.359, "beta": 106.62}, "sites": [["Bi", "4e", 0, 0.2444, 0.25], ["Ru", "4c", 0.25, 0.25, 0], ["O", "8f", 0.0955, 0.4063, 0.963], ["O", "8f", 0.1879, 0.0522, 0.6705]]}}, "notes_on_the_results": {"notes": ["DFT reaches this structure both by itself and after a learned potential has taken the relaxation's first steps. No distortion of lower symmetry was looked for, except any that an order of spins or orbitals brings, so the crystal may be unstable against one.", "Through its 8 O, Bi shares edges with 4 Bi and 4 Ru, and corners with 4 Ru. Through its 6 O, Ru shares edges with 4 Bi, and corners with 4 Bi and 4 Ru (Ru–O–Ru 136°).", "Another structure of this formula, one from Alexandria in space group P2_1/c, lies 7 meV per atom above the crystal.", "The band gap is indirect, from the zone-boundary point k = (0.5, 0.5, 0) to the zone-boundary point k = (1, 0, 0). The least direct gap lies at the zone-boundary point k = (0.5, 0.5, 0). Here k is in the reciprocal axes of the conventional cell.", "Spin–orbit coupling changes the gap by at most a third, and on average narrows the direct gaps by under a third of the least one, so the bands are taken not to be inverted by it.", "Without a U, the gap in r²SCAN of a compound with moments on an open d shell can be several times too narrow."]}, "run_times": {"relaxation_and_ground_state": ["The learned potential PET-MAD, first guess at the structure, which DFT may not use (12 atoms): 15 s on 4 vCPUs (AMD EPYC).", "r²SCAN single point, 4 runs (12 atoms): from 9 s (128 k-points, light settings) to 13 s (128 k-points, spin-polarised, light settings) on 4 vCPUs (AMD EPYC), summing to 43 s.", "r²SCAN single point, 10 runs (spin-polarised): from 7 s (12 atoms, 128 k-points, light settings) to 24 s (24 atoms, 64 k-points, light settings) on 16 vCPUs, summing to 2.4 min.", "r²SCAN relaxation, 4 runs (spin-polarised): from 14 s (12 atoms, 120 k-points, 5 steps) to 45 s (24 atoms, 72 k-points, 8 steps) on 16 vCPUs (AMD EPYC), summing to 1.8 min.", "r²SCAN single point with band energies, 4 runs (12 atoms, spin-polarised): from 10 s (100 k-points, bands at 18 k-points) to 32 s (280 k-points, bands at 420 k-points) on 16 vCPUs (AMD EPYC), summing to 70 s.", "r²SCAN+SOC single point with band energies, 2 runs (12 atoms, 100 k-points): 64 s (bands at 18 k-points) and 4.0 min (with a search for the band edges over many further k-points) on 16 vCPUs (AMD EPYC).", "Together these used 2.8 vCPU-hours."]}}